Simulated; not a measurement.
{"formula": "NaPTeO5", "space_group": "P-1", "property": "Seebeck coefficient against doping and temperature", "of": {"carriers": "holes"}, "method": {"name": "Boltzmann equation at a constant relaxation time, on HSE06's bands with spin–orbit coupling, as our own script fitted them to its levels and r²SCAN's", "program": "The DFT code and BoltzTraP2 26.3.1", "known_error": "In our only tests with gaps over 1 eV in r²SCAN, on three oxides and TiCoSb, whose gaps reach 2.2 eV, it fell short of all 14 measured coefficients, typically by a third."}, "notes": ["BoltzTraP2 interpolated the bands from 335 k-points that symmetry leaves distinct, and misses further points near the edges by about 1 meV.", "Each mass is that of one parabolic band with as many holes and the same conductivity or Seebeck coefficient.", "The values without an axis are for grains of all orientations side by side. In so low a symmetry the axes are the conductivity's principal ones, which are found anew at each doping and temperature.", "While one sign of carrier conducts, the coefficient depends on how the relaxation time changes with energy, and not on its length. The second set of values has scattering in proportion to the density of states, which in doped crystals missed measurements by more, nearly always falling short, and sometimes had the wrong sign.", "The highest power factor is sought among the dopings of 10¹⁷ to 10²¹ per cm³ that give the coefficient the carriers' own sign, and leave the Fermi level within 0.5 eV of the gap.", "Doping only moves the Fermi level in the static crystal's bands, which is crude at 10²¹ per cm³. Phonon drag and polarons are left out, and whether the crystal can be so doped or so heated isn't calculated.", "The remaining notes are on the crystal's structure and ground state.", "The gap in r²SCAN is typically 20 to 30% too narrow, by our tests."], "structure": {"cell": {"a": 5.637, "b": 6.529, "c": 6.834, "alpha": 103.14, "beta": 106.66, "gamma": 109.38}, "sites": [["Na", "2i", 0.1738, 0.3567, 0.1219], ["P", "2i", 0.1777, 0.3633, 0.6748], ["Te", "2i", 0.3804, 0.9443, 0.7448], ["O", "2i", 0.0396, 0.6419, 0.2397], ["O", "2i", 0.0508, 0.2121, 0.4253], ["O", "2i", 0.2612, 0.9326, 0.9795], ["O", "2i", 0.3739, 0.6099, 0.7012], ["O", "2i", 0.3769, 0.2755, 0.8015]], "relaxed_in": "r²SCAN", "starting_structure": "a calculated one from the Open Quantum Materials Database"}, "values": {"net_doping_per_cm3": [1e+18, 1e+19, 1e+20, 1e+21], "seebeck_coefficient_microvolt_per_K": {"300 K": [621, 423, 232, 72], "600 K": [702, 504, 308, 122], "900 K": [743, 545, 347, 154]}, "seebeck_coefficient_with_scattering_by_density_of_states_microvolt_per_K": {"300 K": [558, 362, 177, 48], "600 K": [656, 458, 263, 91], "900 K": [705, 507, 310, 123]}, "seebeck_coefficient_by_axis_microvolt_per_K": {"best conducting": {"300 K": [620, 423, 231, 69], "600 K": [697, 499, 302, 114], "900 K": [735, 536, 338, 144]}, "second": {"300 K": [600, 402, 211, 55], "600 K": [678, 480, 284, 172], "900 K": [782, 584, 393, 202]}, "third": {"300 K": [689, 491, 293, 108], "600 K": [766, 567, 369, 100], "900 K": [736, 537, 332, 129]}}, "conductivity_over_relaxation_time_1e18_per_ohm_m_s": {"300 K": [0.019, 0.19, 1.8, 14], "600 K": [0.015, 0.15, 1.4, 12], "900 K": [0.012, 0.12, 1.2, 10]}, "conductivity_over_relaxation_time_by_axis_1e18_per_ohm_m_s": {"best conducting": {"300 K": [0.04, 0.4, 3.8, 29], "600 K": [0.031, 0.31, 3.0, 25], "900 K": [0.025, 0.25, 2.4, 21]}, "second": {"300 K": [0.012, 0.12, 1.1, 6.7], "600 K": [0.0079, 0.079, 0.76, 6.4], "900 K": [0.0062, 0.062, 0.62, 6.5]}, "third": {"300 K": [0.0041, 0.042, 0.44, 5.8], "600 K": [0.0055, 0.055, 0.56, 5.4], "900 K": [0.0056, 0.056, 0.55, 4.4]}}, "fermi_level_below_the_valence_band_top_eV": {"300 K": [-0.12, -0.06, 0.0, 0.11], "600 K": [-0.31, -0.19, -0.07, 0.09], "900 K": [-0.51, -0.33, -0.15, 0.06]}, "conductivity_mass_in_electron_masses": {"300 K": [1.5, 1.5, 1.6, 2.0], "600 K": [1.9, 1.9, 1.9, 2.3], "900 K": [2.3, 2.3, 2.4, 2.7]}, "seebeck_mass_in_electron_masses": {"300 K": [2.7, 2.7, 2.7, 2.5], "600 K": [2.5, 2.5, 2.5, 2.3], "900 K": [2.3, 2.3, 2.3, 2.1]}, "highest_power_factor_over_relaxation_time_1e10_W_per_m_K2_s": {"300 K": 11, "600 K": 20, "900 K": 26}, "doping_at_that_power_factor_per_cm3": {"300 K": 3e+20, "600 K": 5e+20, "900 K": 7e+20}, "seebeck_coefficient_at_that_power_factor_microvolt_per_K": {"300 K": 159, "600 K": 175, "900 K": 182}, "gap_of_these_bands_eV": 5.03}, "ground_state": {"method": "r²SCAN", "program": "dft", "energy_above_hull_meV_per_atom": 0, "magnetic_order": "none"}, "notes_on_the_results": {"notes": ["The bands are r²SCAN's, corrected by a fit to HSE06's own levels at 40 k-points. Near the edges the fit misses a point that is left out of it by about 4 meV, on average.", "The bands have a gap of 5.03 eV, against a gap of 4.23 eV in r²SCAN with spin–orbit coupling.", "Within 0.3 eV of their top, the valence bands have maxima at the zone-boundary point k = (−0.5, 0.5, 0.5) (one valley). Here k is in the reciprocal axes of the conventional cell. Valleys with a barrier of under 15 meV between them count as one."]}, "run_times": {"this_property": ["r²SCAN+SOC single point with band energies, 7 runs (16 atoms, 48 k-points): from 10 s (bands at 20 k-points) to 38 s (bands at 106 k-points) on 16 vCPUs (AMD EPYC), summing to 3.0 min.", "Gaussian-process model of a hybrid's correction to the bands, 3 runs: 1 to 2 s each on 4 vCPUs (AMD EPYC), summing to 4 s.", "HSE06+SOC single point with band energies, 2 runs (16 atoms, 18 k-points, light settings): 77 s (bands at 12 k-points) and 86 s (bands at 18 k-points) on 16 vCPUs (AMD EPYC).", "BoltzTraP2, band interpolation and Boltzmann transport (16 atoms, 8 bands, 335 irreducible k-points): 11 s on 4 vCPUs (AMD EPYC).", "BoltzTraP2, band interpolation and search for valleys (16 atoms, 8 bands, 335 irreducible k-points): 6 s on 4 vCPUs (AMD EPYC).", "Together these used 93 vCPU-minutes."]}}